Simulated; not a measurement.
{"formula": "HfRh", "space_group": "Pm-3m", "property": "dilute substitutional solute", "of": {"solute": "Mg"}, "method": {"name": "r²SCAN supercell, relaxed in a fixed cell and corrected for its strain", "program": "dft", "known_error": "In pure non-magnetic metals, plain r²SCAN missed 22 measured heats of solution by 0.13 eV on average and up to 0.5, 32 changes of volume by 0.6 Å³ and up to 3.8, with transition metals' the worst, and 18 bindings with a vacancy by 0.07 eV and up to 0.2, and all three heats at saturation were 0.3 to 0.7 eV too high; no compound was checked."}, "notes": ["One atom of Mg took the place of one of Hf or Rh in a supercell of 54 atoms that repeats every 9.8 Å, and the atoms were relaxed in the fixed cell. Each of two unlike sites was calculated.", "The values leave out spin–orbit coupling.", "The remaining notes are on the crystal's structure and ground state.", "A real form can lie above another if it is made at high pressure or temperature. DFT can also misrank two forms, as r²SCAN puts rutile above anatase, and hcp Co above bcc."], "structure": {"cell": {"a": 3.254}, "sites": [["Hf", "1a", 0, 0, 0], ["Rh", "1b", 0.5, 0.5, 0.5]], "relaxed_in": "r²SCAN", "starting_structure": "a measured one from the Crystallography Open Database"}, "values": {"replaces": "Hf", "heat_of_solution_from_its_element_eV": -0.58, "chemical_potential_of_the_replaced_atom_for_that_heat_from_its_element_eV": -0.45, "heat_of_solution_at_saturation_eV": -0.01, "change_of_volume_Å3_per_solute_atom": -2.6}, "ground_state": {"method": "r²SCAN", "program": "dft", "energy_above_hull_meV_per_atom": 71, "magnetic_order": "none"}, "notes_on_the_results": {"notes": ["Its heat of solution on Hf is −0.58 eV, counted from hcp Mg (space group P6_3/mmc), so dissolving it gives off heat. That is for the growth of the host that favours the solute most, with a chemical potential, counted from the element at 0 K, of −0.45 eV for Hf, in equilibrium with solid Hf₃Rh₄ from Alexandria. The heat would be 0.79 eV on Rh, in the growth that favours each. So those differences needn't be site preferences. The Mg prefers the site of Hf to that of Rh by 1.60 eV where the host is grown poorest in Hf, and the site of Hf to that of Rh by 1.15 eV where it is poorest in Rh. At saturation the heat on Hf is −0.01 eV, with chemical potentials, counted from the elements at 0 K, of −0.35 eV for Mg and −0.22 eV for Hf, in equilibrium with solid MgHfRh₂ from the Materials Project. With little or no cost even then, it may dissolve far beyond the dilute limit, or form a compound that isn't listed.", "With the Mg on Hf, relaxing moves the nearest atoms: 8 Rh by 0.08 Å outwards; 6 Hf by 0.06 Å inwards. The Mg stays on the site, and as nearest neighbours has 8 Rh at 2.90 Å and 6 Hf at 3.19 Å. By the cell's stress and the host's bulk modulus, each atom of Mg would shrink the crystal by 2.6 Å³, or 15% of a mean atom's volume. The Mg has next to no moment.", "On Rh the Mg would change the volume by +5.4 Å³, and has 8 Hf at 2.90 Å and 6 Rh at 3.17 Å.", "No site between the atoms was calculated. Each cell was relaxed again after the Mg had been pushed 0.3 Å off its place, so that no symmetry could hold it. That gained no more than 0.02 eV. A lower form may still have been missed. Zero-point motion and the entropy of vibrations are left out.", "The remaining notes are on the crystal's structure and ground state.", "The crystal lies 71 meV per atom above another structure of this formula, one built by analogy with a form of ZrRh, in space group Cmcm."]}, "run_times": {"this_property": ["Choice of a supercell: 3 s on 16 vCPUs (AMD EPYC).", "r²SCAN single point, 3 runs (2 atoms, 6,912 k-points): 4 to 8 s each on 4 vCPUs (AMD EPYC), summing to 16 s.", "r²SCAN single point, 5 runs (54 atoms): from 31 s (256 k-points) to 81 s (256 k-points, spin-polarised) on 16 vCPUs, summing to 4.4 min.", "r²SCAN relaxation in a fixed cell, 7 runs (54 atoms, 3×3×3 k-mesh): from 11 s (4 steps) to 4.8 min (5 steps) on 16 vCPUs, summing to 12 min.", "Together these used 4.3 vCPU-hours.", "Its runs, timed or not, include those on the perfect crystal, but not any shared ones behind its elements' energies and its competing phases."]}}